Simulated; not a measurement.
{"formula": "Na4CmO4", "space_group": "C2/m", "property": "band gap", "method": {"name": "HSE06, without phonons or spin–orbit coupling, but for the values that name the coupling", "program": "dft", "known_error": "We have no test on such magnets, and in our tests on four magnetic dioxides of actinides HSE06 missed the measured gap by 0.3 eV on average."}, "notes": ["Whether the gap is direct is judged in the zone of the magnetic cell, which is twice as large as the crystal's primitive cell and folds its bands.", "That is with the moments along c, and is only an estimate, since a magnet's band edges may be other states in the two methods.", "The remaining notes are on the crystal's structure and ground state.", "Nearly all the compounds of Cm from which the hull is built are copies of like elements' compounds, so a missing competing phase is likelier than usual.", "A partly filled 5f shell has several states in r²SCAN, and a calculation can end in one that is up to 0.1 eV per atom above the lowest, with another gap and another ranking of the magnetic orders.", "The ground state's moments on curium are the spins alone, without the orbital moments that spin–orbit coupling brings. The real moments on curium, and their order, may be quite different, or they may vanish.", "r²SCAN puts the filled 5f levels of curium too high and the empty ones too low, so the real gap may be much wider than r²SCAN's, as it was by 1.5 to 2 eV in our tests of three dioxides.", "r²SCAN can choose the wrong magnetic order, or give one to a crystal that really has none."], "structure": {"cell": {"a": 11.438, "b": 3.483, "c": 7.981, "beta": 121.9}, "sites": [["Na", "4i", 0.2059, 0, 0.8256], ["Na", "4i", 0.3698, 0, 0.5969], ["Cm", "2a", 0, 0, 0], ["O", "4i", 0.1918, 0, 0.2738], ["O", "4i", 0.4232, 0, 0.1182]], "relaxed_in": "r²SCAN", "starting_structure": "a guess, made by putting other elements into another crystal's structure, with its cell estimated from like compounds, by learned potentials and a fit to DFT's volumes"}, "values": {"band_gap_eV": 1.79, "gap_type": "indirect", "least_direct_gap_eV": 1.84, "band_gap_with_spin_orbit_eV": 1.79}, "ground_state": {"method": "r²SCAN", "program": "dft", "energy_above_hull_meV_per_atom": 22, "band_gap_eV": 0.59, "band_gap_with_spin_orbit_eV": 0.59, "magnetic_order": "antiferromagnetic"}, "notes_on_the_results": {"notes": ["Spin–orbit coupling doesn't change the gap in r²SCAN on this structure, and so is taken not to change HSE06's.", "The coupling changes the ground state's gap by at most a third, and on average narrows its direct gaps by under a third of the least one, so the bands are taken not to be inverted by it."]}, "run_times": {"this_property": ["HSE06 single point with band energies, 2 runs (18 atoms, 36 k-points, bands at 7 k-points, spin-polarised): 7.2 to 7.9 min each on 16 vCPUs (Intel Xeon).", "PBEsol+U single point, 2 runs (18 atoms, 12 k-points, spin-polarised): 11 to 12 s each on 4 vCPUs (Intel Xeon).", "PBEsol+U search for the lowest filling of the orbitals (18 atoms, 12 k-points, spin-polarised, light settings): 27 s on 4 vCPUs (Intel Xeon).", "Together these used 4.1 vCPU-hours."]}}